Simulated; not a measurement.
{"material": "P6₃/mmc Tc(0001) on P6₃/mmc Nb₄AlC₃(0001)", "family": "joints between two conductors", "design": {"substrate": "Nb4AlC3", "film": "Tc", "fit": 1}, "method": "One abrupt interface between two stoichiometric slabs in vacuum, at 0 K, with the film strained to the substrate. Indices are on the axes of each space group's standard setting. Each crystal was relaxed beforehand in r²SCAN+rVV10 in VASP. The learned potential PET-MAD ranked its faces and endings, and with D3 chose the arrangement, and but for magnetic metals and some other magnets set the film's thinning and inner displacements and each slab's far face, which DFT holds as they are. r²SCAN+rVV10 in our DFT code (PAW, 480 eV, dipole correction) relaxed up to 6 Å on each side of the interface, and the same atoms of each slab alone, for up to three pairs of endings. The values are those of the pair with the highest work of separation less the cost of its two cuts, which is the potential's less what the bare slabs gain in DFT.", "check_against_measurements": {"summary": "The works were compared with published values for 30 pairs. The 6 pairs of solid elements, whose values rest on estimated surface energies, were 0.27 J/m² off (root mean square), but the 24 of a metal on a carbide, nitride or boride, mostly measured as liquid drops and then raised by 28% (the median by which the solid metals' calculated surface energies exceed their liquids' measured surface tensions), were 1.3 J/m² too high on average, and their differences hardly beat predicting none (1.15 against 1.26 J/m²). The work functions of 41 faces, nearly all of elements, were 0.31 eV off, and 0.11 eV too low on average. Works between other compounds, and the distance, are unchecked. About a fifth of the library was added after this comparison: most of its magnets, ordered alloys and semimetals, every crystal of over 24 atoms, and those with Pr, Nd or a noble gas.", "properties": {"work of separation": {"bar": "missed, with an error in a change of 1.18 J/m², against a bar of 0.45 and 1.44 for predicting no change", "least_change_taken_as_resolved": "1.45 J/m²"}, "contact potential": {"bar": "missed, with an error in a change of 0.41 eV, against a bar of 0.30 and 0.82 for predicting no change", "least_change_taken_as_resolved": "0.45 eV"}}}, "warnings": ["Nothing tests how far the two crystals would react in time, or whether this interface could be grown. Other faces, endings or oxygen contents can give very different values."], "substrate": {"formula": "Nb4AlC3", "space_group": "P6_3/mmc", "lattice_lengths_A": [3.135, 3.135, 24.262], "face": "(0001)", "cells_in_the_ending": 1, "outer_planes_before_relaxing": "Nb, C at 1.2 Å, Nb at 2.5 Å", "on_the_relaxed_bare_face": "each element's outermost atom lies at a depth of 0.0 Å for Nb, 1.1 Å for C and 9.8 Å for Al", "bare_work_function_eV": 4.59}, "film": {"formula": "Tc", "space_group": "P6_3/mmc", "lattice_lengths_A": [2.733, 2.733, 4.377], "face": "(0001)", "cells_in_the_ending": 1, "outer_planes_before_relaxing": "Tc, Tc at 2.2 Å", "note": "The lattice lengths are the unstrained crystal's, and the bare levels the strained film's.", "bare_work_function_eV": 4.78}, "fit": "4 cells of Tc(0001) on 3 of Nb₄AlC₃(0001), with [2-1-10] along [1-100], in 25.5 Å² and 48 atoms; the film is strained by −0.7% and −0.7% in the plane and +0.6% along its normal", "values": {"work_of_separation_J_per_m2": 4.95, "shortest_distance_across_A": 2.63, "contact_potential_eV": 0.19}, "standard_errors": {}, "definitions": {"work_of_separation_J_per_m2": "The energy to part the interface into two relaxed slabs, with the film still strained.", "shortest_distance_across_A": "The shortest distance between an atom of the substrate and one of the film.", "contact_potential_eV": "The film's work function less the substrate's, on the bare faces that join."}, "search": ["the learned potential PET-MAD, with D3's dispersion, relaxed 32 placings of 2 pairs of endings, and has a work of separation of 5.69 J/m² for this one", "Nb₄AlC₃ ends, before relaxing and in one cell of its face, in Nb, C at 1.2 Å, Nb at 2.5 Å", "Tc ends, before relaxing and in one cell of its face, in Tc, Tc at 2.2 Å"], "other_endings": ["in the same DFT with Nb₄AlC₃ ending in Al, Nb at 2.3 Å, which ranks 0.58 J/m² behind: contact potential +0.50 eV and work of separation 4.35 J/m², with a bare work function of 4.29 eV for Nb₄AlC₃ and Tc–Al nearest across (its joined cell's furthest atom, of Al, moved 0.79 Å)"], "bonding": "shortest distance across 2.63 Å (Tc–Nb, the film's atom first); contacts within 1.17 times their covalent radii and 0.7 Å of both atoms' shortest: Tc–Nb 39.2 per nm² at 2.63–3.30 Å", "structure": {"cell_A": [[0.0, 5.43, 0.0], [-4.703, -2.715, 0.0], [0.0, 0.0, 38.4]], "symbols": "Al Nb C Nb C Nb C Nb Al Nb C Nb C Nb C Nb Al Nb C Nb C Nb C Nb Tc Tc Tc Tc Tc Tc Tc Tc Tc Tc Tc Tc Tc Tc Tc Tc Tc Tc Tc Tc Tc Tc Tc Tc", "substrate_atoms": 24, "positions_from_the_learned_potential_A": [[-1.56, 0.9, 7.65], [-3.14, 0.0, 9.86], [-3.14, 1.81, 11.03], [-1.57, 0.91, 12.33], [-3.13, 0.0, 13.66], [-3.15, 1.82, 14.98], [-1.57, 0.91, 16.25], [-3.1, 0.03, 17.49], [-3.13, 3.62, 7.65], [-0.0, 0.0, 9.86], [-0.0, 1.81, 11.03], [-3.14, -1.81, 12.33], [-0.01, 0.0, 13.66], [-4.69, -0.9, 14.98], [-3.14, -1.81, 16.33], [-0.04, 0.02, 17.49], [-4.7, 0.9, 7.65], [-1.57, 2.72, 9.86], [-1.57, -0.91, 11.03], [-0.0, 3.62, 12.33], [-1.57, 2.71, 13.66], [-1.57, 4.51, 14.99], [-0.0, 3.62, 16.33], [-1.58, 2.67, 17.48], [-2.31, -0.48, 30.75], [-1.53, 3.59, 28.64], [-2.31, -0.48, 26.42], [-1.53, 3.6, 24.25], [-2.35, -0.46, 22.06], [-1.52, 3.73, 19.88], [-2.31, 2.23, 30.75], [-1.53, 0.88, 28.64], [-2.31, 2.23, 26.42], [-1.53, 0.87, 24.24], [-2.27, 2.26, 22.05], [-1.53, 0.88, 19.85], [-4.67, -1.84, 30.75], [-3.88, 2.23, 28.64], [-4.67, -1.84, 26.42], [-3.87, 2.22, 24.25], [-4.67, -1.89, 22.05], [-3.76, 2.16, 19.87], [-4.67, 0.88, 30.75], [-3.88, -0.48, 28.64], [-4.67, 0.88, 26.42], [-3.89, -0.5, 24.25], [-4.66, 0.87, 22.06], [-4.0, -0.56, 19.89]], "relaxed_positions_A": [[-1.56, 0.9, 7.65], [-3.14, 0.0, 9.86], [-3.14, 1.81, 11.03], [-1.57, 0.91, 12.33], [-3.14, 0.0, 13.65], [-3.14, 1.81, 14.99], [-1.57, 0.9, 16.25], [-3.1, 0.02, 17.48], [-3.13, 3.62, 7.65], [-0.0, 0.0, 9.86], [-0.0, 1.81, 11.03], [-3.14, -1.81, 12.33], [-0.0, -0.0, 13.65], [-4.7, -0.9, 14.99], [-3.14, -1.81, 16.3], [-0.04, 0.03, 17.48], [-4.7, 0.9, 7.65], [-1.57, 2.72, 9.86], [-1.57, -0.91, 11.03], [-0.0, 3.62, 12.33], [-1.57, 2.71, 13.65], [-1.57, 4.52, 14.99], [-0.01, 3.62, 16.31], [-1.58, 2.67, 17.49], [-2.32, -0.49, 30.75], [-1.53, 3.58, 28.64], [-2.32, -0.49, 26.42], [-1.53, 3.58, 24.29], [-2.35, -0.47, 22.01], [-1.5, 3.75, 19.89], [-2.32, 2.22, 30.75], [-1.53, 0.87, 28.64], [-2.32, 2.22, 26.42], [-1.53, 0.87, 24.29], [-2.28, 2.26, 22.01], [-1.54, 0.89, 19.88], [-4.67, -1.85, 30.75], [-3.88, 2.22, 28.64], [-4.67, -1.85, 26.42], [-3.88, 2.22, 24.29], [-4.66, -1.88, 22.0], [-3.76, 2.18, 19.9], [-4.67, 0.87, 30.75], [-3.88, -0.49, 28.64], [-4.67, 0.86, 26.42], [-3.88, -0.49, 24.29], [-4.65, 0.88, 22.02], [-4.0, -0.56, 19.89]], "largest_force_eV_per_A": 0.023}, "run_times": ["structure search with the learned potential PET-MAD and D3 (48 atoms): 79 s on 16 vCPUs (AMD EPYC).", "r²SCAN+rVV10 relaxation of a slab in our DFT code, 5 runs (24 to 48 atoms): 26 to 479 s each on 16 vCPUs (AMD EPYC, Intel Xeon).", "r²SCAN+rVV10 single point of a slab in our DFT code, 5 runs (24 to 48 atoms): 20 to 94 s each on 16 vCPUs (AMD EPYC)."]}